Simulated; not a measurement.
{"formula": "Au8In2Sb", "space_group": "C2/m", "property": "orbital make-up of the electronic states", "method": {"name": "r²SCAN, with Löwdin's projections of the states", "program": "our DFT code", "known_error": "In our tests on 61 crystals, our DFT code and VASP agreed within 0.05 eV on a centre and 1 point on a share nine times in ten, but another choice of orbitals often changes a share by 10 to 60% of itself, and typically moves a centre by 0.1 eV, or by 0.3 for an early metal's d and 0.7 for a metal's p."}, "notes": ["Our DFT code projects the states on free atoms' orbitals, made orthogonal by Löwdin's method, and our own script averages over energy, so counts and shares are approximate.", "A shell's centre is the mean energy of the middle 80% of its filled states, over all its element's atoms, and its marks are the means around their 10% and 90% points. Its count includes its share of the bonds, so a formally empty shell has one too.", "Energies are from the Fermi level, and states are counted down to −12 eV, or −17 for In 5s, In 5p, Sb 5s and Sb 5p. A shell may have gaps between its marks, so its centre is a mean and needn't be a level. Weight in a distant band can pull a mark far out, and the centre too.", "Densities of states are of both spins, and are converged to about 5%, except beside narrow peaks and in dips. Those at the Fermi level are averaged over about 0.1 eV, so beside a steep edge they take in its tail.", "The rest of the states lies in shells that aren't named, such as most elements' outer s, or in no orbital, as between the atoms. Most metals' empty p shells aren't projected on, so their neighbours' counts and shares take in part of that weight.", "These states are calculated without spin–orbit coupling, which would split Au 5d, In 5p and Sb 5p."], "values": {"filled_shells": {"Au 5d": {"electrons_per_atom": 9.7, "centre_eV": -4.45, "lower_mark_eV": -6.1, "upper_mark_eV": -2.8}, "In 5s": {"electrons_per_atom": 1.4, "centre_eV": -5.87, "lower_mark_eV": -8.6, "upper_mark_eV": -1.0}, "In 5p": {"electrons_per_atom": 2.3, "centre_eV": -3.84, "lower_mark_eV": -7.2, "upper_mark_eV": -0.5}, "Sb 5s": {"electrons_per_atom": 1.8, "centre_eV": -9.46, "lower_mark_eV": -11.0, "upper_mark_eV": -2.5}, "Sb 5p": {"electrons_per_atom": 3.5, "centre_eV": -3.71, "lower_mark_eV": -7.0, "upper_mark_eV": -0.5}}, "states_at_the_fermi_level_per_eV_per_atom": 0.28, "mean_states_per_eV_per_atom_in_ranges_from_the_fermi_level": {"−1.5 to 0 eV": 0.35, "−0.3 to 0 eV": 0.32, "0 to 0.3 eV": 0.3, "0 to 1.5 eV": 0.29}, "shares_at_the_fermi_level_percent": {"In 5p": 23, "Au 5d": 20, "Sb 5p": 18, "In 5s": 6, "Sb 5s": 1, "the rest": 32}, "states_at_the_fermi_level_per_eV_per_atom_of_its_element": {"Au 5d": 0.078, "In 5s": 0.097, "In 5p": 0.35, "Sb 5s": 0.031, "Sb 5p": 0.56}}, "structure": {"cell": {"a": 6.947, "b": 12.976, "c": 5.38, "beta": 113.41}, "sites": [["Au", "4g", 0, 0.2272, 0], ["Au", "4i", 0.4347, 0, 0.224], ["Au", "8j", 0.2051, 0.1167, 0.7128], ["In", "4h", 0, 0.3051, 0.5], ["Sb", "2a", 0, 0, 0]], "relaxed_in": "r²SCAN", "starting_structure": "a calculated one from the Alexandria database"}, "ground_state": {"method": "r²SCAN", "program": "our DFT code", "energy_above_hull_meV_per_atom": 78, "magnetic_order": "none"}, "notes_on_the_results": {"notes": ["Within 1.5 eV of the Fermi level the density of states, per eV and atom and averaged over about 0.1 eV, is highest (0.41) at −0.65 eV. Within 1.5 eV of the Fermi level it is lowest (0.23) at +0.55 eV."]}, "run_times": {"this_property": ["Our DFT code, r²SCAN single point with density of states (11 atoms, 8×8×8 k-mesh, 14×14×14 k-mesh for the density of states): 2.5 min on 16 vCPUs (Intel Xeon)."]}}